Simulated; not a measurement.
{"formula": "MnVI6", "space_group": "C2/m", "property": "relaxed structure and formation energy", "method": {"name": "r²SCAN+U+rVV10 (U = 1.7 eV on Mn and 1 eV on V)", "program": "dft", "known_error": "On oxides and halides with a U in our tests, it missed measured formation enthalpies by 0.03 eV per atom and volumes by 2% on average. Its competing phases and elements may have used any of our builds. Put on one zero, their energies agreed within 0.13 meV per atom in nine of ten, but about one magnetic run in fifty ended in another state."}, "notes": ["A learned potential took the relaxation's first steps, and DFT finished it. No distortion of lower symmetry was looked for, except any that an order of spins or orbitals brings, so the crystal may be unstable against one.", "The values with spin–orbit coupling rest on a further run, with no atom moved and the spins started along c. All the others leave it out.", "The hull is built from a list of measured and predicted phases of these elements, in the same method. Most of those were relaxed by a learned potential and then loosely by DFT, which in a few left the potential's cell as it was.", "The energies of the metals with a U, and of O₂, F₂ and Cl₂, each have a shift that is fitted to measured formation enthalpies.", "The states at the Fermi level are averaged over about 0.1 eV.", "A label such as I1 counts that element's sites, in the structure's order.", "The formation energy is relative to Mn's fitted energy, V's fitted energy and solid I₂.", "Our list of phases has no other structure of this formula, so none was compared.", "r²SCAN+U+rVV10 can choose the wrong magnetic order, or give one to a crystal that really has none."], "caution": "Some of these results are doubtful; see the notes after them.", "values": {"formation_energy_eV_per_atom": -0.522, "energy_above_hull_meV_per_atom": 88, "band_gap_eV": 0.0, "states_at_fermi_level_per_eV_per_atom": 0.73, "unenhanced_sommerfeld_coefficient_mJ_per_K2_per_mol_of_atoms": 1.73, "density_g_per_cm3": 5.08, "volume_Å3_per_atom": 35.42, "magnetic_order": "ferromagnetic", "kind_of_order_is_decided_in_this_method": true, "net_moment_μB_per_formula_unit": 6.02, "formation_energy_with_spin_orbit_eV_per_atom": -0.523, "band_gap_with_spin_orbit_eV": 0.0, "states_at_fermi_level_with_spin_orbit_per_eV_per_atom": 0.69, "dimensions_of_bonding": 1, "is_polar": false, "nearest_neighbours_Å": {"V–I": 2.76, "Mn–I": 2.82}, "neighbours": {"Mn": "6 I (2 at 2.82 and 4 at 2.84 Å) [MnI₆ octahedron, angles 86 to 94°]", "V": "6 I (4 at 2.76 and 2 at 2.79 Å) [VI₆ octahedron]", "I1": "1 V at 2.79 Å and 1 Mn at 2.82 Å (V–I–Mn 74°)", "I2": "1 V at 2.76 Å and 1 Mn at 2.84 Å (V–I–Mn 75°)"}, "shortest_distances_of_other_pairs_Å": {"Mn–V": 3.39}, "lowest_mixture_of_other_formulas": [{"formula": "VI3", "space_group": "P-1", "share_of_atoms": 0.5, "formation_energy_eV_per_atom": -0.585, "structure_is_by_analogy": true}, {"formula": "MnI2", "space_group": "P-3m1", "share_of_atoms": 0.375, "formation_energy_eV_per_atom": -0.848, "structure_is_from": "the Materials Project"}, {"formula": "I2", "share_of_atoms": 0.125}], "energy_above_that_mixture_meV_per_atom": 88}, "structure": {"cell": {"a": 7.009, "b": 11.914, "c": 6.79, "beta": 91.72}, "sites": [["Mn", "2a", 0, 0, 0], ["V", "2c", 0, 0, 0.5], ["I", "4i", 0.3194, 0, 0.756], ["I", "8j", 0.1586, 0.1617, 0.2645]], "relaxed_in": "r²SCAN+U+rVV10 (U = 1.7 eV on Mn and 1 eV on V)", "before_relaxation": {"source": "a calculated one from the Alexandria database", "space_group": "C2/m", "cell": {"a": 8.612, "b": 12.209, "c": 6.688, "beta": 102.7}, "sites": [["Mn", "2a", 0, 0, 0], ["V", "2c", 0, 0, 0.5], ["I", "4i", 0.2617, 0, 0.8247], ["I", "8j", 0.1321, 0.1571, 0.2908]]}}, "notes_on_the_results": {"notes": ["The crystal's relaxation moved far from the starting structure.", "Through its 6 I, Mn shares faces with 2 V. Through its 6 I, V shares faces with 2 Mn.", "The strongest bonds, judged by their lengths, form chains, and the shortest contact between those is I–I at 4.01 Å.", "Occupations of the d shells' natural orbitals, out of 1 for each spin, with U = 1.7 eV on Mn and 1 eV on V: Mn, majority 1.00 × 3, 0.97, 0.95 and minority 0.15, 0.14, 0.04, 0.03 × 2; V, majority 0.99, 0.94, 0.41, 0.35, 0.23 and minority 0.25, 0.24, 0.08, 0.06 × 2.", "The electrons with a U may settle in several states, and this is the lowest that a search found in this cell.", "The crystal comes out as a metal with its U, which suits insulators: a U favours moments, and an order of charges or orbitals that would open a gap can be missed."]}, "run_times": {"relaxation_and_ground_state": ["The learned potential PET-OMat, first guess at the structure, which DFT may not use (8 atoms): 9 s on 4 vCPUs (AMD EPYC).", "r²SCAN+U+rVV10 single point, 15 runs (8 atoms, spin-polarised): from 13 s to 36 s (both of those: 30 k-points) on 4 vCPUs, summing to 5.4 min.", "r²SCAN+U+rVV10 single point, 14 runs (spin-polarised, light settings): from 7 s (16 atoms, 36 k-points) to 2.1 min (32 atoms, 24 k-points) on 16 vCPUs, summing to 6.9 min.", "r²SCAN+U+rVV10 search for the lowest filling of the orbitals, 2 runs (8 atoms, spin-polarised, light settings): 43 s (12 k-points) and 2.0 min (8 k-points) on 4 vCPUs (Intel Xeon).", "r²SCAN+U+rVV10 relaxation, 7 runs (spin-polarised): from 46 s (8 atoms, 128 k-points, 7 steps) to 14 min (32 atoms, 96 k-points, 9 steps) on 16 vCPUs, summing to 21 min.", "r²SCAN+U+rVV10 single point with band energies, 2 runs (8 atoms, 384 k-points, spin-polarised): 22 s (bands at 234 k-points) and 54 s (bands at 33 k-points) on 16 vCPUs.", "r²SCAN+U+rVV10 single point with density of states (8 atoms, 80 k-points, 640-point k-mesh for the density of states, spin-polarised): 24 s on 16 vCPUs (Intel Xeon).", "r²SCAN+U+rVV10+SOC single point with density of states (8 atoms, 80 k-points, 640-point k-mesh for the density of states): 38 s on 16 vCPUs (AMD EPYC).", "Together these used 8.7 vCPU-hours."]}}